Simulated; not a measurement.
{"formula": "NiPd2S2", "space_group": "Ibam", "property": "optical response and colour of a metal", "method": {"name": "r²SCAN", "program": "dft", "known_error": "In our tests on 21 metals, its reflectance near 633 nm missed the measured one by 4 percentage points in the median, but by 19 to 28 in copper, TiN and AuAl₂, and in an earlier test by 38 in VN."}, "notes": ["The spectrum is that of independent particles, without local fields or spin–orbit coupling. The free electrons' damping isn't calculated, but taken as 0.1 eV. The transitions between bands are smeared by 0.1 eV, and their lifetimes, which would smooth peaks and dips, are left out.", "A reflectance is a flat surface's at normal incidence, and the colour is that of its mirror reflection in daylight. They and ε are means over polarisations. The film is free-standing and has that mean ε, and the sunlight is AM1.5G. The sphere is far smaller than the wavelength, and a value for a range is a mean over photon energy.", "The lowest plasmon is taken as the first energy at which ε₁ rises through zero with an ε₂ under 2, or under 5 if that zero is sharp. The strongest peak of energy loss can lie far higher. Over 8 eV ε₁ often grazes zero, so the plasmon can be many eV wide, and another zero could have counted. Its energy hasn't been tested against measurement."], "values": {"unscreened_plasma_energy_of_free_electrons_eV": 3.39, "least_unscreened_plasma_energy_over_polarisations_eV": 3.22, "polarisation_of_plasmon_and_onset": "none, as they are those of the mean ε", "lowest_plasmon_eV": 20.07, "interband_onset_eV": null, "reflectance_percent": {"450 nm": 58, "550 nm": 55, "633 nm": 58, "650 nm": 59}, "permittivity_at_633_nm": {"ε1": -2.9, "ε2": 20}, "interband_ε2": {"0.5 eV": 55, "0.75 eV": 47, "1 eV": 42, "1.25 eV": 25, "1.5 eV": 21, "2 eV": 19, "3 eV": 8.7, "5 eV": 4.5}, "plasmonic_quality_−ε1/ε2_at_633_nm": 0.15, "colour_CIELAB": {"L*": 80, "a*": 2, "b*": -2, "C*": 2}, "sunlight_absorbed_by_an_opaque_piece_percent": 39, "daylight_through_a_10_nm_film_percent": 24, "width_of_hyperbolic_range_eV": 0.0, "absorption_of_a_small_sphere_in_water_um2_per_um3": {"400 to 700 nm": 20, "700 to 1350 nm": 5.2}, "mean_interband_ε2_from_800_to_2500_nm": 36}, "structure": {"cell": {"a": 5.839, "b": 10.231, "c": 4.858}, "sites": [["Ni", "4a", 0, 0, 0.25], ["Pd", "8j", 0.1192, 0.379, 0], ["S", "8j", 0.2164, 0.1387, 0]], "relaxed_in": "r²SCAN", "starting_structure": "a calculated one from the Alexandria database"}, "ground_state": {"method": "r²SCAN", "program": "dft", "energy_above_hull_meV_per_atom": 112, "magnetic_order": "none"}, "notes_on_the_results": {"notes": ["The free electrons' plasma energy is 3.39 eV (3.5 along a, 3.2 along b and 3.4 along c). The mean ε₁ first rises through zero at 4.20 eV, but with an ε₂ of 4.9 that is too damped to count as a plasmon. With such a loss a zero counts only if its width is under a fifth of its energy, and this one's width is 2.83 eV. The lowest zero that is sharp, or has little loss, is the plasmon at 20.07 eV.", "Up to 8 eV, the mean ε₂ of the transitions between bands has a local peak of 6.3 at 6.1 eV. It is already over 1 at 0.3 eV, the lowest energy that is looked at, so no onset is given. A clear window, in which it stays under 1 just above the plasmon, is looked for only where the plasmon lies under 5 eV.", "At 633 nm, by axis, ε is 1.6 + 25i along a, −5.8 + 11i along b and −4.5 + 25i along c. Depending on the polarisation, it reflects 56% along a, 57% along b and 61% along c, a contrast of 5 points.", "Between 0.5 and 5 eV, a small sphere of it in water absorbs with its most prominent peak at 4.16 eV, where its cross-section for each volume is 60 μm² per μm³ and ε is −0.56 + 5.2i for the polarisation that absorbs most. The sphere's plasmon needs ε₁ near −3.5 and a small ε₂.", "From 1.36 eV to 2.08 eV, ε₁ is negative for one polarisation and positive for another, and that is the widest of several such stretches. But to count as hyperbolic it has to be larger in size than ε₂ in both, and no such range is 0.05 eV wide. Within that stretch it comes nearest at 1.52 eV, where ε is 5.4 + 25i along a, −11 + 18i along b and 5.6 + 23i along c."]}, "run_times": {"this_property": ["r²SCAN single point with independent-particle optics (10 atoms, 432 k-points, 142 bands, k·p interpolation between the k-points): 1.9 min on 4 vCPUs (AMD EPYC)."]}}